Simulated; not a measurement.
{"film": "organosilicate glass (SiCOH) with one methyl group to each Si", "gas": "Ne", "method": "Plane-wave PAW DFT in VASP 6.6.1, at Γ, in fixed periodic cells with one neutral molecule or atom of the gas. The learned potential PET-MAD-S 1.6, with D3, proposed the sites and paths, and chose the optimiser's steps. Any structure here was then relaxed on r²SCAN+rVV10's own forces, with a cutoff of 400 eV and VASP's standard PAW datasets for most non-metals. Those settings also gave the vibrations, and leave multiple bonds such as N₂'s about 1% too long. Energies are single points at those structures, with more accurate datasets and a cutoff of 600 eV, in r²SCAN+rVV10, rev-vdW-DF2, PBE0-D3(BJ) and r²SCAN. The last lacks long-range dispersion, and any of them may prefer another site or path than the first's. Spin is assumed to be absent. Energies have no zero-point or thermal term, unless they say so.", "cells": "The film is modelled by 5 periodic cells, with no surface, which were chosen from 12 for a low energy and a wide gap. Each was built from chosen groups, with no dangling bond, by Wooten, Winer and Weaire's bond switching on our own rough springs, at a chosen 1.3 g/cm³, so its chemistry is assumed, and a deposited film has more defects. The learned potential PET-MAD-S 1.6 then relaxed each, with or without a brief anneal, and kept whichever of 70 or more local disturbances lowered it, and r²SCAN+rVV10 relaxed it to zero stress. This case tried 5 of them, with their atoms relaxed again in VASP.", "check_against_measurements": "This case has no verdict of its own. r²SCAN+rVV10's medians, with zero-point energy, were compared with measurements by marks that were set beforehand. Plain, melt-quenched amorphous SiO₂ passes, against silica glass. For He, Ne, H₂, O₂, Ar and N₂ the barriers to diffusion are off by 0.11 eV (14%) on average, and the permeabilities, at 200 to 1,000 °C, by a factor of 5. With Kr too, the permeabilities' activation energies are off by 0.16 eV (19%). Ar's barriers are too high, and O₂'s and N₂'s too low. SiO₂ of ordinary density that was built by bond switching is too open: its permeabilities are about 30 times too high, and their activation energies just miss their mark of 25%. A looser set of four barriers to diffusion, whose real films may differ from these cells, is off by 44%, and misses its mark of 35%. He's in amorphous ZrSiO₄ is within 1%, and water's is too low by under 10% in SiO₂ and by about a quarter in porous SiCOH, but H₂'s in hydrogenated carbon is six times too high. Against membranes that probably have pores or defects, with no mark, the activation energies of He and H₂ in SiC:H are six to eight times too high, and in the most methylated SiCOH, He's is about 20% too high and CO₂'s a third of the measured one. So a deposited film may pass a gas far more easily than these cells do.", "known_errors": "These are of the barrier to permeation in r²SCAN+rVV10, with percentages of the values' mean size. A case's cells scatter by 0.42 eV (37%) on average, as a standard deviation, so a median of five is itself rough. In cells of 22 films, nearly all of light elements, eight k-points or single points in a second code (our DFT code) each moved it by under 0.01 eV (under 1%) on average. Relaxing at the final settings moved it by 0.02 eV (1%), mostly through one cell that fell by a fifth. In the learned potential, eight copies of the cell with one molecule lowered it by 0.04 eV (3%) on average, and by up to 0.12 eV, in the 20 that converged. A harder search from another seed gave the same value, to 0.03 eV, in 24 of 28 cells, a lower one in two, a higher one in one, and no path in one. ", "film_alone": {"atoms_in_a_cell": {"Si": 22, "C": 22, "O": 33, "H": 66}, "density_g_per_cm3": 1.49, "median_gap_at_Γ_eV": {"r²SCAN+rVV10": 5.89, "rev-vdW-DF2": 5.12, "PBE0-D3(BJ)": 7.6, "r²SCAN": 6.04}}, "definitions": "A cell's path is the lowest that was found on which the gas can go on without end, in any one direction, through the periodic film. A window is a narrow place between two voids, and a top is a maximum of the energy along a path. The barrier to permeation is the highest top's energy minus the free gas's, and is negative where the whole path lies below that. The barrier to diffusion is that top's energy minus the cell's lowest site's, for a gas that has come to equilibrium among the sites. The gas has to stay whole, with no new covalent bond, though it may bind to a metal's ion, and H₂O, NH₃, HF and H₂ to any cation. Nothing here includes pinholes, cracks, grain boundaries, pores wider than a cell or transport after a reaction, any of which can carry far more in a real film. The potential searched the windows, dropping any hop in which the gas reacts, and it alone shows that a path joins up. DFT converged those of its tops that could be the highest, and their rivals, and then relaxed to both sides of the highest. A ring is a loop of the film's bonds at that top. The gas is followed in straight lines from the top to the minima on both sides, and may cross the smallest ring well before or after the top, which counts only if that ring is still whole. A larger ring is also named if one was found around the gas at the top. A top's lowest vibration is taken for the one along the path, and is left out. The gas's vibrations are harmonic, with the film held. One whose force constant is negative or under 0.05 eV/Å² is listed as soft, and is raised to that wherever it's used. The film's strain energy is that of its atoms as they stand, with the gas taken away, minus the relaxed film's. Two of the film's atoms count as bonded up to 0.33 Å beyond their covalent radii's sum, but not a metal to a metal, Si or Ge, nor two cations that only share an edge. A bond is listed as broken or made only if their distance also changes by more than 0.5 Å.", "cells_with_a_value": 5, "doubts": ["Some of these results are doubtful; see the notes after them."], "median_barrier_to_permeation_eV": {"r²SCAN+rVV10": 0.13, "rev-vdW-DF2": 0.23, "PBE0-D3(BJ)": 0.21, "r²SCAN": 0.21}, "methods_with_dispersion_agree_on_that": {"on_the_sign": true, "spread_eV": 0.1, "as_a_percent_of_r²SCAN+rVV10's": 77}, "median_barrier_to_diffusion_eV": {"r²SCAN+rVV10": 0.26, "rev-vdW-DF2": 0.33, "PBE0-D3(BJ)": 0.29, "r²SCAN": 0.26}, "r²SCAN+rVV10's_medians_with_the_gas's_zero-point_energy_eV": {"permeation": 0.14, "diffusion": 0.26}, "rough_permeability": {"about": "By transition-state theory at each cell's highest top alone: (kT/h) × (q_top/q_gas) × exp(−E/kT) × L²/(3V) ÷ RT. E is the barrier to permeation with no zero-point energy, L the path's repeat and V the cell's volume. q_top is the partition function of the gas's vibrations there, less the lowest, and q_gas the free ideal gas's in a unit volume, both from the bottoms of their wells. Every method takes r²SCAN+rVV10's vibrations. For a dilute gas, the flux through a film is this times the difference in pressure, divided by the thickness. It leaves out other paths and tops, tunnelling, the film's own motion and any change in the film on heating. It's therefore uncertain by a power of ten at best, and by many where the barrier is high, the film is cold or the cells differ.", "median_log10_of_mol_per_m_s_Pa": {"25 °C": {"r²SCAN+rVV10": -15.7, "rev-vdW-DF2": -17.4, "PBE0-D3(BJ)": -17.1, "r²SCAN": -17.1}, "200 °C": {"r²SCAN+rVV10": -14.8, "rev-vdW-DF2": -15.9, "PBE0-D3(BJ)": -15.6, "r²SCAN": -15.6}, "400 °C": {"r²SCAN+rVV10": -14.3, "rev-vdW-DF2": -15.1, "PBE0-D3(BJ)": -14.9, "r²SCAN": -14.9}}, "r²SCAN+rVV10's_in_each_cell": {"25 °C": [-13.8, -17.4, -15.7, -13.7, -16.7], "200 °C": [-13.6, -15.9, -14.8, -13.5, -15.5], "400 °C": [-13.5, -15.1, -14.3, -13.4, -14.9]}}, "by_cell": {"cell 1": {"search": "The potential tried 73 windows and relaxed 47 hops among 35 sites, in 11,411 force calls. The path repeats after 12.0 Å. DFT was run at 6 of its 6 tops, and at 0 of rival paths.", "highest_top": {"energy_above_the_free_gas_eV": {"r²SCAN+rVV10": 0.01, "rev-vdW-DF2": 0.09, "PBE0-D3(BJ)": 0.1, "r²SCAN": 0.1}, "r²SCAN+rVV10": {"zero-point_energy_above_the_free_gas's_eV": 0.01, "gas's_wavenumbers_per_cm": [100, 120], "nearest_contacts_Å": "Ne···H 2.29, Ne···H 2.42, Ne···H 2.50, Ne···H 2.58, Ne···H 2.61, Ne···H 2.67", "gas's_Bader_charge": -0.03, "from_its_centre_to_the_untouched_film's_nearest_atom_Å": 1.87, "film's_largest_move_Å": "H 0.64", "film's_strain_energy_eV": 0.07, "film's_bonds_changed": "none", "film's_atoms_within_4_Å_of_that_centre": "H 1.10 1.69 1.09; H 1.72 0.05 -1.70; H -0.41 -0.45 2.42; H -2.02 -1.39 -0.79; H -1.85 0.86 -1.62; H -0.92 2.24 1.12; H 1.05 -1.57 -1.92; H -0.72 -2.56 -0.51; H -2.35 1.23 0.87; C -1.79 -2.36 -0.33; C 1.76 -0.84 -2.33; H -1.92 -2.27 0.75; H 0.85 -1.68 2.51; C -1.94 2.06 1.45; C 0.26 -0.97 3.11; C 1.95 2.34 1.30; H -1.93 1.75 2.50; C -2.27 1.23 -2.56; H 0.95 -0.23 3.53; O 3.63 0.12 0.84; H 2.76 -1.26 -2.22; H 1.72 3.35 0.94; Si 3.48 1.70 0.51; H 0.70 2.71 -2.80; H 2.08 2.39 2.39; H -1.84 2.22 -2.74"}}, "barrier_to_diffusion_eV": {"r²SCAN+rVV10": 0.15, "rev-vdW-DF2": 0.2, "PBE0-D3(BJ)": 0.18, "r²SCAN": 0.16}, "the_step_across_that_top_in_r²SCAN+rVV10": {"gas's_move_Å": 0.6, "film's_largest_move_Å": 1.0, "top_above_the_minima_on_its_two_sides,_at_the_relaxations'_settings_eV": [0.02, 0.0]}}, "cell 2": {"search": "The potential tried 74 windows and relaxed 40 hops among 44 sites, in 16,188 force calls. The path repeats after 11.8 Å. DFT was run at 1 of its 6 tops, and at 7 of rival paths.", "highest_top": {"energy_above_the_free_gas_eV": {"r²SCAN+rVV10": 0.21, "rev-vdW-DF2": 0.34, "PBE0-D3(BJ)": 0.34, "r²SCAN": 0.33}, "r²SCAN+rVV10": {"it_is": "a converged saddle", "zero-point_energy_above_the_free_gas's_eV": 0.02, "gas's_wavenumbers_per_cm": [110, 160], "nearest_contacts_Å": "Ne···H 2.22, Ne···H 2.34, Ne···H 2.38, Ne···H 2.58, Ne···H 2.60, Ne···H 2.64", "gas's_Bader_charge": -0.02, "from_its_centre_to_the_untouched_film's_nearest_atom_Å": 1.28, "film's_largest_move_Å": "H 1.33", "film's_strain_energy_eV": 0.23, "film's_bonds_changed": "none", "film's_atoms_within_4_Å_of_that_centre": "H 1.01 1.08 -1.65; H 0.19 -2.04 1.13; H -1.26 1.72 1.07; H -0.53 2.50 -0.35; H -0.78 -2.46 -0.30; H 2.15 -1.35 0.70; H -0.38 0.37 2.60; C -0.68 -2.60 0.78; C -1.00 2.68 0.62; H 2.34 -0.07 -1.88; C 1.99 0.94 -2.12; O -2.76 -0.66 1.31; H 2.13 -2.27 -0.81; H 0.91 -0.77 3.05; H -2.39 1.61 -1.65; C 2.69 -2.10 0.11; C 0.09 -0.15 3.44; H 0.21 -2.20 -2.71; Si -2.19 -2.14 1.71; H 2.68 1.66 -1.67; H 3.22 0.67 1.75; H -1.93 3.21 0.45; H -0.47 -3.66 0.96; O 1.52 3.02 1.93"}}, "barrier_to_diffusion_eV": {"r²SCAN+rVV10": 0.33, "rev-vdW-DF2": 0.41, "PBE0-D3(BJ)": 0.39, "r²SCAN": 0.36}, "the_step_across_that_top_in_r²SCAN+rVV10": {"gas's_move_Å": 5.4, "film's_largest_move_Å": 0.5, "smallest_ring_found_that_the_gas_passes_through": "our search found none, but can miss a large one", "top_above_the_minima_on_its_two_sides,_at_the_relaxations'_settings_eV": [0.19, 0.33]}}, "cell 3": {"search": "The potential tried 74 windows and relaxed 57 hops among 44 sites, in 18,088 force calls. The path repeats after 11.9 Å. DFT was run at 4 of its 6 tops, and at 7 of rival paths.", "highest_top": {"energy_above_the_free_gas_eV": {"r²SCAN+rVV10": 0.13, "rev-vdW-DF2": 0.23, "PBE0-D3(BJ)": 0.21, "r²SCAN": 0.21}, "r²SCAN+rVV10": {"it_is": "a structure that was relaxed across the path, where the energy was still rising", "zero-point_energy_above_the_free_gas's_eV": 0.01, "gas's_wavenumbers_per_cm": [90, 120], "nearest_contacts_Å": "Ne···H 2.44, Ne···H 2.44, Ne···H 2.46, Ne···H 2.62, Ne···H 2.64, Ne···H 2.84", "gas's_Bader_charge": -0.02, "from_its_centre_to_the_untouched_film's_nearest_atom_Å": 1.57, "film's_largest_move_Å": "H 1.04", "film's_strain_energy_eV": 0.2, "film's_bonds_changed": "none", "film's_atoms_within_4_Å_of_that_centre": "H 1.68 1.16 1.34; H -1.74 -1.36 1.05; H -1.67 1.29 -1.27; H -0.09 -1.83 -1.87; H 2.13 1.51 -0.33; H -0.61 -1.35 2.42; C -1.21 -2.00 1.76; O 1.16 -2.69 0.28; C 2.52 1.37 0.68; C -2.08 2.21 -0.84; H -1.24 2.85 -0.56; O -2.24 1.27 1.84; H -1.59 -1.16 -2.56; C -0.68 -1.73 -2.79; Si -0.19 -3.29 0.96; O 0.01 1.40 3.26; O 3.41 -1.35 0.07; Si -3.15 1.80 0.60; H -0.08 -1.16 -3.50; Si 3.82 0.07 0.75; H 2.97 2.32 1.00; H 0.42 3.56 1.64; H -1.97 -2.49 2.38; Si 2.78 -2.82 0.39"}}, "barrier_to_diffusion_eV": {"r²SCAN+rVV10": 0.26, "rev-vdW-DF2": 0.33, "PBE0-D3(BJ)": 0.29, "r²SCAN": 0.26}}, "cell 4": {"search": "The potential tried 71 windows and relaxed 24 hops among 34 sites, in 7,360 force calls. The path repeats after 12.4 Å. DFT was run at 4 of its 6 tops, and at 3 of rival paths.", "highest_top": {"energy_above_the_free_gas_eV": {"r²SCAN+rVV10": 0.02, "rev-vdW-DF2": 0.1, "PBE0-D3(BJ)": 0.09, "r²SCAN": 0.09}, "r²SCAN+rVV10": {"it_is": "a converged saddle", "zero-point_energy_above_the_free_gas's_eV": 0.01, "gas's_wavenumbers_per_cm": [70, 140], "nearest_contacts_Å": "Ne···H 2.48, Ne···H 2.52, Ne···H 2.57, Ne···H 2.58, Ne···H 2.70, Ne···H 2.71", "gas's_Bader_charge": -0.02, "from_its_centre_to_the_untouched_film's_nearest_atom_Å": 1.56, "film's_largest_move_Å": "H 1.11", "film's_strain_energy_eV": 0.07, "film's_bonds_changed": "none", "film's_atoms_within_4_Å_of_that_centre": "H 0.84 2.32 0.26; H -0.58 -2.27 0.93; H 0.05 -1.30 -2.21; H -0.93 2.39 0.30; H 0.30 -2.62 -0.57; H 1.36 -0.97 2.14; H 1.54 -0.34 -2.26; C -0.03 2.92 -0.03; C -0.53 -2.94 0.06; C 0.71 -0.72 -2.86; H -1.47 -2.84 -0.50; O -0.51 1.87 -2.64; Si -0.12 3.23 -1.84; Si -0.21 0.65 -3.67; H 2.48 -2.63 -1.06; C 1.70 -1.36 3.10; H 1.03 1.53 3.44; H 0.01 3.88 0.50"}}, "barrier_to_diffusion_eV": {"r²SCAN+rVV10": 0.14, "rev-vdW-DF2": 0.19, "PBE0-D3(BJ)": 0.16, "r²SCAN": 0.14}, "the_step_across_that_top_in_r²SCAN+rVV10": {"gas's_move_Å": 5.0, "film's_largest_move_Å": 0.5, "smallest_ring_found_that_the_gas_passes_through": "our search found none, but can miss a large one", "top_above_the_minima_on_its_two_sides,_at_the_relaxations'_settings_eV": [0.15, 0.12]}}, "cell 5": {"search": "The potential tried 74 windows and relaxed 52 hops among 46 sites, in 19,701 force calls. The path repeats after 12.2 Å. DFT was run at 1 of its 7 tops, and at 7 of rival paths.", "highest_top": {"energy_above_the_free_gas_eV": {"r²SCAN+rVV10": 0.17, "rev-vdW-DF2": 0.27, "PBE0-D3(BJ)": 0.3, "r²SCAN": 0.28}, "r²SCAN+rVV10": {"it_is": "a converged saddle", "zero-point_energy_above_the_free_gas's_eV": 0.02, "gas's_wavenumbers_per_cm": [110, 190], "nearest_contacts_Å": "Ne···H 2.37, Ne···H 2.40, Ne···H 2.45, Ne···H 2.60, Ne···H 2.61, Ne···O 2.67", "gas's_Bader_charge": -0.03, "from_its_centre_to_the_untouched_film's_nearest_atom_Å": 1.44, "film's_largest_move_Å": "H 1.37", "film's_strain_energy_eV": 0.15, "film's_bonds_changed": "none", "film's_atoms_within_4_Å_of_that_centre": "H -2.21 -0.73 0.48; H 1.13 0.05 -2.12; H 0.53 -2.37 -0.37; H 2.36 0.54 -0.96; H 1.18 1.73 -1.56; O -0.32 1.22 2.35; C 1.80 0.87 -1.84; H -1.35 -1.57 1.78; C -2.15 -0.86 1.56; H -0.23 -2.03 -1.94; H -1.27 0.13 -2.83; H 2.51 0.48 1.77; C 0.30 -2.79 -1.36; H 2.27 2.00 0.88; Si -1.87 0.72 2.50; H -1.92 2.45 -1.03; C 2.41 1.57 1.88; Si 0.96 2.02 2.92; H -0.38 -3.63 -1.20; H -3.09 -1.32 1.89; O -2.84 1.89 1.89"}}, "barrier_to_diffusion_eV": {"r²SCAN+rVV10": 0.3, "rev-vdW-DF2": 0.36, "PBE0-D3(BJ)": 0.36, "r²SCAN": 0.32}, "the_step_across_that_top_in_r²SCAN+rVV10": {"gas's_move_Å": 4.0, "film's_largest_move_Å": 1.1, "smallest_ring_found_that_the_gas_passes_through": "our search found none, but can miss a large one", "top_above_the_minima_on_its_two_sides,_at_the_relaxations'_settings_eV": [0.24, 0.12]}}}, "notes_on_the_results": {"doubts": ["Across cell 1's highest top the gas's centre moves only 0.6 Å, so there it only turns or shifts, and a lower path may avoid that.", "The relaxations from the two sides of cell 3's highest top ended in about the same place, so DFT hasn't shown what it joins.", "At cell 3's highest top, no saddle was accepted, and the energy was still rising along the proposed direction, so that value could be too low or too high."]}, "run_times": ["r²SCAN+rVV10 relaxation and vibrations of the free gas, in VASP (1 atoms): 50 s on 16 vCPUs (AMD EPYC).", "single points in r²SCAN+rVV10, then rev-vdW-DF2, then r²SCAN, then PBE0-D3(BJ), in VASP, 16 runs (1 to 144 atoms): 209 to 1,781 s each on 16 vCPUs (AMD EPYC, Intel Xeon).", "r²SCAN+rVV10 relaxation of the film alone, in VASP, 10 runs (143 atoms): 229 to 743 s each on 16 vCPUs (AMD EPYC, Intel Xeon).", "the search for sites and paths with the learned potential PET-MAD-S 1.6, 5 runs (144 atoms): 1,646 to 3,918 s each on 16 vCPUs (AMD EPYC, Intel Xeon).", "r²SCAN+rVV10 relaxation of the gas at a site, in VASP, 20 runs (144 atoms): 171 to 419 s each on 16 vCPUs (AMD EPYC, Intel Xeon).", "r²SCAN+rVV10 search for the saddle at a top, in VASP, 40 runs (144 atoms): 324 to 1,262 s each on 16 vCPUs (AMD EPYC, Intel Xeon).", "r²SCAN+rVV10 relaxations from both sides of the highest top, in VASP, 5 runs (144 atoms): 887 to 2,391 s each on 16 vCPUs (AMD EPYC).", "single points in r²SCAN+rVV10, in VASP, 10 runs (143 atoms): 223 to 504 s each on 16 vCPUs (AMD EPYC, Intel Xeon).", "r²SCAN+rVV10 vibrations of the gas in the held film, in VASP, 10 runs (144 atoms): 319 to 1,450 s each on 16 vCPUs (AMD EPYC, Intel Xeon).", "r²SCAN+rVV10 second search for a saddle, with the electrons converged to 1e-7 eV, in VASP (144 atoms): 1,096 s on 16 vCPUs (Intel Xeon)."]}